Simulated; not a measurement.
{"formula": "NiCl2", "space_group": "R-3m", "property": "relaxed structure and ground state", "method": {"name": "PBE+U (U = 6.2 eV on Ni)", "program": "dft", "in_general": "The crystal is relaxed with density functional theory in a plane-wave PAW code, using PBE+U, with spin. That is PBE, a GGA functional, with Dudarev's U of 2.4 eV on V, 2.8 eV on Cr, 3.9 eV on Mn, 3.5 eV on Fe, 3.32 eV on Co, 6.2 eV on Ni, 4.38 eV on Mo and 6.2 eV on W. DFT starts from a learned potential's guess (PET-MAD or PET-OMat) where that lies near the starting structure, and from the starting structure too where the guess goes far. A few collinear magnetic orders are tried wherever a moment survives, and the relaxation keeps the starting symmetry unless such an order, or an order of the orbitals, lowers it. All this is at 0 K, for perfectly ordered crystals, without zero-point energy, spin–orbit coupling or long-range dispersion forces. Each U acts on the metal's d orbitals, made orthogonal to its neighbours' orbitals. The values are those that Wang et al. use (2021, Sci. Rep. 11, 15496), but we refitted V's, Cr's and Fe's to measured enthalpies, since theirs act on other orbitals and are too strong on these. With a U the d electrons can settle in several states, so the DFT code searches for the lowest within the cell. Where its orbitals have less symmetry than the crystal, the atoms are free to follow.", "caveats": ["The reference energies of O₂, F₂, Cl₂ and each metal with a U, and most values of U, were fitted to measured formation enthalpies, which may have included this crystal's."]}, "caution": "Some of these results are doubtful; see the notes after them.", "structure": {"cell": {"a": 3.541, "c": 20.341}, "sites": [["Ni", "3a", 0, 0, 0], ["Cl", "6c", 0, 0, 0.2675]], "relaxed_in": "PBE+U (U = 6.2 eV on Ni)", "starting_structure": "a measured one from the Crystallography Open Database", "before_relaxation": {"space_group": "R-3m", "cell": {"a": 3.483, "c": 17.4}, "sites": [["Ni", "3a", 0, 0, 0], ["Cl", "6c", 0, 0, 0.2551]]}}, "values": {"volume_Å3_per_atom": 24.54, "density_g_per_cm3": 2.92, "formation_energy_eV_per_atom": -1.037, "band_gap_eV": 3.12, "least_direct_gap_eV": 3.67, "magnetic_order": "ferromagnetic", "net_spin_moment_μB_per_formula_unit": 2.0, "largest_atomic_spin_moment_μB": 1.7}, "measured": ["Measured at an unlisted temperature: a = 3.483 Å and c = 17.400 Å (Ferrari et al., Acta Crystallographica 16, 846, 1963; COD 2310380). The relaxed volume is 20.8% larger. In the measured cell, the relaxed fractional coordinates put every atom within 0.22 Å of its measured place."], "notes_on_the_results": {"notes": ["Relaxed NiCl₂: space group R-3m, 3 atoms in the primitive cell, 24.54 Å³ per atom, 2.92 g/cm³", "Neighbours: Ni has 6 Cl at 2.44 Å [NiCl₆ octahedron]. Cl has 3 Ni at 2.44 Å. The shortest Ni–Ni distance is 3.54 Å.", "The strongest bonds, judged by their lengths, form layers, and the shortest contact between those is Cl–Cl at 4.58 Å.", "Formation energy: −1.037 eV per atom, from Ni's fitted energy and Cl₂'s fitted energy.", "Magnetism: undecided, since the lowest states are too close to rank with confidence. One has opposed spins and no net moment, and the results here are for another, which is ferromagnetic, with a net moment of 2.00 μB per formula unit (μ₀M = 0.317 T). The moments within atomic spheres, whose radii are about 0.4 of each atom's shortest bond and so grow with it, are Ni 1.70, Cl 0.12 μB.", "No state is clearly lower than this one, of those found from 12 collinear starts. On the structure relaxed from parallel spins, rougher runs with fewer k-points give the states these energies in meV per Ni, by the share of Ni–Ni pairs that are opposed: none at 3.54 Å and half at 7.08 Å, −0.1; none at 3.54 Å and 1/4 at 7.08 Å, −0.1; parallel, 0; 1/3 at 3.54 Å and 5/12 at 7.08 Å, +1.8. With the full k-points, and relaxed only where that promised a gain, the best other state lies 0.1 meV per Ni lower. That is within these runs' error, and here parallel spins are shown. In the rougher runs, an opposed order at +1.8 meV per Ni has a gap in PBE+U that is 0.07 eV wider than parallel spins'. The list leaves out further states, from +5.2 up.", "Occupations of the d shells' natural orbitals, out of 1 for each spin, with U = 6.2 eV on Ni: Ni, majority 1.00 × 5 and minority 1.00 × 3, 0.16 × 2.", "Band gap (PBE+U): 3.12 eV, from the top of the valence bands at the zone-boundary point k = (0, 0, 1.5) in the majority spin to the bottom of the conduction bands at a point near k = (0.21, 0, 1) in the other. The least direct gap within one spin is 3.67 eV, at a point near k = (0.19, 0, 0.17). Here k is in the reciprocal axes of the conventional cell."], "on_the_method": {"caveats": ["Its layers, chains or molecules are all but unbound in this functional, so its volume probably depends on where the relaxation stopped."]}}, "run_times": {"this_calculation": ["PBE+U single point, 19 runs: from 2 s (3 atoms, 100 k-points, light settings) to 14 s (12 atoms, 64 k-points, spin-polarised, light settings) on 4 vCPUs, summing to 76 s.", "PBE+U relaxation, 4 runs (spin-polarised): from 7 s (3 atoms, 196 k-points, 2 steps) to 21 s (3 atoms, 196 k-points, 14 steps) on 4 vCPUs, summing to 50 s.", "PBE+U single point with band energies, 2 runs (3 atoms, 578 k-points, spin-polarised): 4 s (bands at 32 k-points) and 6 s (bands at 95 k-points) on 4 vCPUs (AMD EPYC).", "Together these used 9.1 vCPU-minutes."]}}